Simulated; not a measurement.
{"formula": "RbLiHfS3", "space_group": "Cmcm", "property": "phonon spectrum", "method": {"name": "harmonic phonons by finite displacements in r²SCAN", "program": "The DFT code for the forces and phonopy 4.13 for the interpolation, with our own scripts for the force constants and sums", "known_error": "In our tests of r²SCAN on insulators without moments, the highest optical frequency at Γ, without any longitudinal shift, was typically 1.3% from the measured one (91 crystals) and the entropy at 298 K 1.2% (62), with nine in ten within about 6 and 4%, but one soft polar mode was 30% too low."}, "notes": ["The force constants are from frozen waves at 6 distinct wavevectors, on a superlattice that is at least 7 Å across.", "The LO–TO splitting is from Born charges and ε∞ found by perturbation theory with r²SCAN.", "The optical frequencies at Γ are without the shift of the longitudinal modes.", "On a superlattice under 10 Å across the displacements may be off by 5% or more, since it has few of the long waves on which they rest.", "The sums over the modes are given whether or not the crystal survives to each temperature, and leave out anharmonicity and thermal expansion.", "An instability between the calculated wavevectors could be missed, as could a weak one to a uniform strain.", "The Debye temperature is that of a Debye spectrum with the same mean frequency, and can lie far from the usual one, which rests on the sound waves.", "The dispersion's lines are in the reciprocal axes of the conventional cell, and run from Γ up to the wave that doubles the primitive cell. A point with * is interpolated, which is least sure for the lowest branches, and can make a real mode imaginary. At ζ = 0 the longitudinal modes have their shift for that direction. On a superlattice under 10 Å across, a low mode with * can be off by half or more, as one was in our test of HfVGe.", "Wavevectors q are in the reciprocal axes of the conventional cell. After ≡ comes the shortest equivalent one.", "The values leave out spin–orbit coupling.", "The remaining notes are on the crystal's structure and ground state.", "The gap in r²SCAN is typically 20 to 30% too narrow, by our tests."], "structure": {"cell": {"a": 3.789, "b": 14.504, "c": 9.967}, "sites": [["Rb", "4c", 0, 0.2624, 0.25], ["Li", "4c", 0, 0.5432, 0.25], ["Hf", "4a", 0, 0, 0], ["S", "4c", 0, 0.9517, 0.25], ["S", "8f", 0, 0.3837, 0.5433]], "relaxed_in": "r²SCAN", "starting_structure": "a calculated one, made by putting other elements into a structure from the Materials Project or the Crystallography Open Database and relaxing it with the learned potential PET-OMat"}, "values": {"has_imaginary_modes": false, "highest_frequency_cm-1": 525, "optical_frequencies_at_gamma_cm-1": [51, 57, 61, 63, 73, 74, 76, 93, 121, 124, 130, 131, 147, 176, 176, 184, 196, 226, 233, 244, 245, 255, 259, 269, 282, 311, 353, 420, 436, 462, 463, 511, 518], "highest_longitudinal_frequency_at_gamma_cm-1": 525, "frequencies_at_zone_boundary_cm-1": {"q = (1, 0, 0) ≡ (0, 1, 0)": [29, 32, 52, 54, 58, 58, 60, 63, 74, 77, 97, 119, 126, 126, 133, 149, 172, 176, 185, 196, 225, 233, 246, 259, 259, 270, 277, 283, 312, 352, 422, 444, 462, 463, 513, 515], "q = (0, 0, 1/2)": [36, 36, 43, 43, 62, 62, 66, 66, 87, 87, 99, 99, 131, 131, 149, 149, 188, 188, 202, 202, 230, 230, 247, 247, 255, 255, 296, 296, 345, 345, 428, 428, 463, 463, 521, 521], "q = (1, 0, 1/2) ≡ (0, 1, 1/2)": [45, 45, 52, 52, 58, 58, 72, 72, 78, 78, 104, 104, 132, 132, 141, 141, 188, 188, 194, 194, 229, 229, 248, 248, 272, 272, 282, 282, 340, 340, 432, 432, 463, 463, 516, 516], "q = (1/2, 1/2, 0)": [52, 54, 56, 58, 70, 75, 77, 87, 90, 134, 135, 135, 137, 155, 170, 171, 193, 193, 224, 236, 240, 240, 242, 244, 251, 270, 274, 284, 309, 350, 422, 424, 468, 474, 508, 516], "q = (1/2, 1/2, 1/2)": [57, 57, 61, 61, 76, 76, 88, 88, 105, 105, 130, 130, 157, 157, 173, 173, 180, 180, 238, 238, 242, 242, 244, 244, 256, 256, 280, 280, 332, 332, 422, 422, 471, 471, 513, 513]}, "dispersion_cm-1": {"(ζ, 0, 0)": {"ζ = 0": [0, 0, 0, 51, 57, 62, 63, 73, 74, 76, 93, 124, 130, 131, 147, 176, 177, 184, 186, 226, 233, 244, 245, 255, 259, 269, 282, 289, 311, 353, 420, 436, 462, 475, 511, 518], "ζ = 1/2*": [52, 54, 57, 57, 70, 76, 77, 88, 89, 134, 135, 136, 136, 155, 170, 171, 193, 193, 224, 236, 239, 240, 242, 243, 251, 270, 274, 284, 309, 350, 422, 424, 468, 474, 508, 516], "ζ = 1": [29, 32, 52, 54, 58, 58, 60, 63, 74, 77, 97, 119, 126, 126, 133, 149, 172, 176, 185, 196, 225, 233, 246, 259, 259, 270, 277, 283, 312, 352, 422, 444, 462, 463, 513, 515]}, "(0, ζ, 0)": {"ζ = 0": [0, 0, 0, 51, 57, 61, 63, 73, 74, 76, 107, 121, 124, 130, 131, 147, 177, 184, 184, 196, 226, 233, 244, 245, 255, 269, 282, 288, 311, 353, 420, 443, 462, 463, 511, 518], "ζ = 1/2*": [21, 22, 35, 51, 57, 59, 63, 66, 75, 77, 103, 120, 125, 128, 132, 148, 176, 178, 184, 196, 226, 233, 245, 251, 257, 270, 281, 285, 311, 353, 421, 444, 462, 463, 512, 517], "ζ = 1": [29, 32, 52, 54, 58, 58, 60, 63, 74, 77, 97, 119, 126, 126, 133, 149, 172, 176, 185, 196, 225, 233, 246, 259, 259, 270, 277, 283, 312, 352, 422, 444, 462, 463, 513, 515]}, "(0, 0, ζ)": {"ζ = 0": [0, 0, 0, 57, 61, 62, 63, 74, 76, 76, 93, 121, 130, 131, 147, 176, 177, 184, 196, 209, 226, 233, 245, 246, 255, 259, 282, 311, 331, 353, 420, 436, 462, 463, 518, 525], "ζ = 1/4*": [17, 24, 42, 54, 55, 61, 62, 72, 74, 85, 91, 122, 123, 136, 142, 164, 181, 193, 194, 207, 227, 232, 245, 247, 254, 258, 287, 305, 337, 351, 422, 433, 462, 463, 519, 524], "ζ = 1/2": [36, 36, 43, 43, 62, 62, 66, 66, 87, 87, 99, 99, 131, 131, 149, 149, 188, 188, 202, 202, 230, 230, 247, 247, 255, 255, 296, 296, 345, 345, 428, 428, 463, 463, 521, 521]}}, "density_of_states": {"bin_width_cm-1": 40, "percent_of_modes": [1, 20, 8, 11, 11, 8, 14, 6, 4, 0, 5, 6, 5, 0]}, "mean_frequency_cm-1": 219, "mean_frequency_by_element_cm-1": {"Rb": 73, "Li": 432, "Hf": 106, "S": 234}, "debye_temperature_of_the_mean_frequency_K": 420, "widest_gap_cm-1": 67, "branch_groups": [{"branches": 30, "range_cm-1": [0, 353], "kinetic_energy_percent": {"S": 57, "Rb": 20, "Hf": 20}}, {"branches": 2, "range_cm-1": [420, 444], "kinetic_energy_percent": {"Li": 81, "S": 19}}, {"branches": 2, "range_cm-1": [462, 475], "kinetic_energy_percent": {"Li": 89, "S": 11}}, {"branches": 2, "range_cm-1": [508, 525], "kinetic_energy_percent": {"Li": 91}}], "zero_point_energy_meV_per_atom": 40.7, "vibrational_free_energy_meV_per_atom": {"50 K": 40, "100 K": 36, "200 K": 19, "298 K": -9, "600 K": -133, "1000 K": -356}, "vibrational_entropy_J_per_K_mol_atoms": {"50 K": 4.0, "100 K": 10.8, "200 K": 22.4, "298 K": 30.8, "600 K": 47.1, "1000 K": 59.6}, "isochoric_heat_capacity_J_per_K_mol_atoms": {"50 K": 6.8, "100 K": 13.3, "200 K": 19.7, "298 K": 22.2, "600 K": 24.2, "1000 K": 24.7}, "isochoric_specific_heat_at_298_K_J_per_g_K": 0.363, "mean_on_site_force_constant_N_per_m": {"Rb": 30, "Li": 81, "Hf": 160, "S": 116}, "rms_displacement_along_one_axis_at_298_K_Å": {"Rb": 0.138, "Li": 0.117, "Hf": 0.09, "S": 0.093}, "rms_displacement_along_one_axis_at_0_K_Å": {"Rb": 0.054, "Li": 0.081, "Hf": 0.034, "S": 0.052}, "rms_displacement_by_axis_at_298_K_Å": {"Rb": {"a": 0.132, "b": 0.128, "c": 0.154}, "Li": {"a": 0.108, "b": 0.14, "c": 0.1}, "Hf": {"a": 0.075, "b": 0.109, "c": 0.083}, "S": {"a": 0.088, "b": 0.101, "c": 0.09}}}, "ground_state": {"method": "r²SCAN", "program": "dft", "energy_above_hull_meV_per_atom": 6, "magnetic_order": "none"}, "notes_on_the_results": {"notes": ["The zone's boundary is listed only where a wave doubles the cell. The softest mode there has 78% of its kinetic energy on Hf and 17% on S, and moves the atoms mostly along c. Hf moves furthest."]}, "run_times": {"this_property": ["r²SCAN single point (12 atoms, 96 k-points): 22 s on 4 vCPUs (Intel Xeon).", "r²SCAN single point, 54 runs: from 9 s (12 atoms, 96 k-points) to 34 s (24 atoms, 48 k-points) on 16 vCPUs (Intel Xeon), summing to 19 min.", "r²SCAN DFPT permittivity and Born charges with their ground state (12 atoms, 81 k-points, 375-point k-mesh for the density and further k-points of its own for the field's response): 89 s on 16 vCPUs (Intel Xeon).", "phonopy, phonon spectrum and thermal properties from given force constants (12 atoms): 3 s on 4 vCPUs (AMD EPYC).", "phonopy, phonon density of states from given force constants (12 atoms): 2 s on 4 vCPUs (AMD EPYC).", "phonopy, phonon dispersion from given force constants (12 atoms): 2 s on 4 vCPUs (AMD EPYC).", "Together these used 5.5 vCPU-hours."]}}